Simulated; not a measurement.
{"formula": "PrBr3", "space_group": "P6_3/m", "property": "refractive index and optical absorption", "method": {"name": "r²SCAN+rVV10 by independent particles, moved to HSE06's gap, without excitons, local fields, phonons or spin–orbit coupling", "program": "our DFT code"}, "notes": ["The 4f electrons of Pr are held in the core, so every transition from or to them is missing, and the real crystal can absorb light below these onsets.", "The onsets rest on HSE06's gap, which is too narrow in such halides, and leave out excitons, which lower a real edge and so take back part of that error. In our tests on five, that gap lay from 1.5 eV under the measured edge of absorption to 0.3 above it.", "The remaining notes are on the crystal's structure and ground state.", "Pr is calculated as trivalent, with its 4f electrons held in the core, so their moment and levels are left out. Its PAW file is pslibrary's, regenerated with an added f projector that was set by agreement with VASP.", "The gap in r²SCAN+rVV10 is usually too narrow, but the 4f levels that are left out, above all Pr's and Tb's, can really lie inside a wide gap, and make the real one narrower still."], "caution": "The crystal's structure or ground state is in some doubt; see the notes after the results.", "structure": {"cell": {"a": 7.938, "c": 4.435}, "sites": [["Pr", "2c", "1/3", "2/3", 0.25], ["Br", "6h", 0.3842, 0.0859, 0.25]], "relaxed_in": "r²SCAN+rVV10", "starting_structure": "a measured one from the Crystallography Open Database"}, "values": {"refractive_index_at_long_wavelengths": 2.08, "electronic_permittivity": 4.31, "refractive_index_at_589_nm": 2.14, "refractive_index_at_589_nm_by_polarisation": {"across c": 2.12, "along c": 2.17}, "birefringence_at_long_wavelengths": 0.045, "birefringence_at_589_nm": 0.048, "abbe_number": 24, "onset_of_direct_absorption_at_1_per_μm_eV": 4.73, "onset_above_band_gap_eV": 0.23, "onset_of_direct_absorption_at_10_per_μm_eV": 5.01, "direct_absorption_at_589_nm_per_μm": 0, "efficiency_of_an_ideal_solar_cell_0.5_μm_thick_by_direct_absorption_percent": 0.0}, "ground_state": {"method": "r²SCAN+rVV10", "program": "our DFT code", "energy_above_hull_meV_per_atom": 0, "magnetic_order_without_4f_moments": "none"}, "notes_on_the_results": {"notes": ["Every transition is moved up by 0.64 eV, which makes the least direct gap 4.50 eV, as in HSE06. That is also its band gap.", "The transition across r²SCAN+rVV10's least direct gap, at Γ, is forbidden or nearly so: its Kane energy 2|p|²/m is under 0.01 eV. The first transition at that point whose mean Kane energy is 1 eV or more lies 0.97 eV higher.", "Some polarisation reaches 1 per μm at 4.70 eV, and at 4.92 eV all of them do, a spread of 0.22 eV. By axis, it is first reached at 4.70 eV across c and 4.92 eV along c.", "Up to 12 eV, the mean ε₂, smoothed, has peaks of 7.8 at 6.0 eV and 8.6 at 6.9 eV.", "The remaining notes are on the crystal's structure and ground state.", "Only estimates put some other structures of this formula higher, so one may still be lower. They rest partly on a stored DFT result in VASP's r²SCAN, shifted by a fit to the scale of our DFT code's r²SCAN+rVV10, and partly on a structure that a learned potential relaxed, and DFT didn't."], "on_the_method": {"known_error": "We have no test with 4f electrons held in the core, and in our tests on 54 other crystals with direct gaps over 1.2 eV, it missed the refractive index measured below the gap by 3% on average."}}, "run_times": {"this_property": ["Our DFT code, HSE06 single point with band energies (8 atoms, 45 k-points, bands at 3 k-points): 33 s on 16 vCPUs (AMD EPYC).", "Our DFT code, r²SCAN+rVV10 single point with independent-particle optics, 2 runs (8 atoms, 112 k-points): 16 s (1 k-point for the optics, 31 empty bands) and 3.2 min (53 empty bands) on 4 vCPUs (AMD EPYC).", "Together these used 23 vCPU-minutes."]}}